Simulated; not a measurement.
{"formula": "Ca3RhZn8", "space_group": "R3m", "property": "electric field gradients and quadrupole couplings", "method": {"name": "r²SCAN", "program": "dft", "known_error": "In our tests on 74 crystals, 83 quadrupole couplings of various elements lay typically 10% from the measured ones, and within 25% four times in five, though small ones can be far off."}, "caution": "Some of these results are doubtful; see the notes after them.", "values": {"sites": null}, "structure": {"cell": {"a": 5.292, "c": 25.952}, "sites": [["Ca", "3a", 0, 0, 0], ["Ca", "3a", 0, 0, 0.1276], ["Ca", "3a", 0, 0, 0.5123], ["Rh", "3a", 0, 0, 0.6312], ["Zn", "3a", 0, 0, 0.3164], ["Zn", "3a", 0, 0, 0.8157], ["Zn", "9b", 0.1681, 0.8319, 0.9036], ["Zn", "9b", 0.1707, 0.8293, 0.3955]], "relaxed_in": "r²SCAN", "starting_structure": "a calculated one from the Alexandria database"}, "ground_state": {"method": "r²SCAN", "program": "dft", "energy_above_hull_meV_per_atom": 101, "magnetic_order": "none"}, "notes_on_the_results": {"notes": ["The gradients are for atoms at rest. Vzz is the tensor's principal value of largest size, in 10²¹ V/m², and η its asymmetry. C_Q is the size of eQVzz/h, for ⁶⁷Zn, which has spin 5/2 and Q = +122 mb (Stone, IAEA, INDC(NDS)-0833, 2021). A site's number counts its element's sites in the structure's order. None is given as a value, since a gradient at Zn didn't settle.", "At Zn1, Vzz = −0.39 along c and η = 0, so ⁶⁷Zn has C_Q = 1.15 MHz and its highest NQR line at 0.344 MHz.", "At Zn2, Vzz = +0.22 along c and η = 0, so ⁶⁷Zn has C_Q = 0.657 MHz and its highest NQR line at 0.197 MHz. A coarser mesh of k-points changes it by 10%.", "At Zn3, Vzz = +0.43 at 45° to its shortest bond (to Zn) and η = 0.22, so ⁶⁷Zn has C_Q = 1.28 MHz and its highest NQR line at 0.381 MHz. A coarser mesh of k-points changes it by 12%.", "The gradient at Zn4 didn't settle, since its Vzz of about +0.29 changes by 0.08 on a coarser mesh of k-points.", "Vzz at other sites: Ca1 +1.79, Ca2 −0.38, Ca3 −0.91, Rh −0.25. Vzz at Rh is unsure, since it changes much with the k-points.", "At another element's site that isn't called unsure, a coarser mesh of k-points may change the gradient by up to a quarter, or by 0.04 × 10²¹ V/m² where it is small."]}, "run_times": {"this_property": ["r²SCAN single point with electric field gradients (12 atoms, 864 k-points): 22 s on 16 vCPUs (Intel Xeon).", "r²SCAN single point with electric field gradients (12 atoms, 500 k-points): 27 s on 4 vCPUs (AMD EPYC).", "Together these used 7.7 vCPU-minutes."]}}